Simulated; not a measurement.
{"formula": "Zn3TeS2", "space_group": "Cc", "property": "infrared spectrum", "method": {"name": "r²SCAN, from the harmonic vibrations at Γ and the Born charges", "program": "our DFT code", "known_error": "In our tests of r²SCAN on 200 measured infrared and Raman lines of 41 crystals, half of the frequencies were within 1.6% and nine in ten within 7%, soft ones worst, but no intensity was compared with a measurement."}, "notes": ["By symmetry, the optical modes are 16A′ + 17A″, seen in both Raman and infrared spectra.", "Only a few kinds of bond are examined in naming a mode's motion, so it may also stretch others.", "The lines are at their harmonic, transverse frequencies. Stability away from Γ wasn't calculated. Intensities are areas, averaged over directions and for a mole of the formula as it's written. A relative one has the largest as 100. Brackets give the direction of the field that is absorbed. Only the main shares of the kinetic energy are given.", "The values leave out spin–orbit coupling.", "The remaining notes are on the crystal's structure and ground state.", "The gap in r²SCAN is typically 20 to 30% too narrow, by our tests."], "values": {"infrared_active_lines": 33, "strongest_line_cm-1": 258, "its_intensity_km_per_mol": 372, "total_intensity_km_per_mol": 1560, "highest_polar_longitudinal_frequency_cm-1": 330, "lines": [{"frequency_cm-1": 58, "symmetry": "A″ (∥ b)", "relative_intensity": 0, "raman_active": true, "kinetic_energy": "Zn 51%, Te 40%"}, {"frequency_cm-1": 59, "symmetry": "A′ (⊥ b)", "relative_intensity": 0, "raman_active": true, "kinetic_energy": "Zn 53%, Te 37%"}, {"frequency_cm-1": 72, "symmetry": "A″ (∥ b)", "relative_intensity": 0, "raman_active": true, "kinetic_energy": "Zn 56%, Te 36%"}, {"frequency_cm-1": 77, "symmetry": "A′ (⊥ b)", "relative_intensity": 0, "raman_active": true, "kinetic_energy": "Zn 68%, Te 21%"}, {"frequency_cm-1": 85, "symmetry": "A′ (⊥ b)", "relative_intensity": 0, "raman_active": true, "kinetic_energy": "Zn 76%"}, {"frequency_cm-1": 86, "symmetry": "A″ (∥ b)", "relative_intensity": 0, "raman_active": true, "kinetic_energy": "Zn 75%"}, {"frequency_cm-1": 100, "symmetry": "A″ (∥ b)", "relative_intensity": 0, "raman_active": true, "kinetic_energy": "Zn 73%, Te 17%"}, {"frequency_cm-1": 103, "symmetry": "A′ (⊥ b)", "relative_intensity": 0, "raman_active": true, "kinetic_energy": "Zn 76%"}, {"frequency_cm-1": 104, "symmetry": "A′ (⊥ b)", "relative_intensity": 0, "raman_active": true, "kinetic_energy": "Zn 80%"}, {"frequency_cm-1": 109, "symmetry": "A″ (∥ b)", "relative_intensity": 0, "raman_active": true, "kinetic_energy": "Zn 80%"}, {"frequency_cm-1": 165, "symmetry": "A′ (⊥ b)", "relative_intensity": 2, "raman_active": true, "kinetic_energy": "Zn 79%, Te 17%"}, {"frequency_cm-1": 165, "symmetry": "A″ (∥ b)", "relative_intensity": 5, "raman_active": true, "kinetic_energy": "Zn 71%, Te 26%"}, {"frequency_cm-1": 169, "symmetry": "A″ (∥ b)", "relative_intensity": 1, "raman_active": true, "kinetic_energy": "Zn 89%"}, {"frequency_cm-1": 176, "symmetry": "A″ (∥ b)", "relative_intensity": 0, "raman_active": true, "kinetic_energy": "Zn 76%, Te 19%"}, {"frequency_cm-1": 178, "symmetry": "A′ (⊥ b)", "relative_intensity": 4, "raman_active": true, "kinetic_energy": "Zn 71%, Te 24%"}, {"frequency_cm-1": 180, "symmetry": "A″ (∥ b)", "relative_intensity": 7, "raman_active": true, "kinetic_energy": "Zn 63%, Te 37%"}, {"frequency_cm-1": 182, "symmetry": "A′ (⊥ b)", "relative_intensity": 14, "raman_active": true, "kinetic_energy": "Zn 62%, Te 37%"}, {"frequency_cm-1": 186, "symmetry": "A′ (⊥ b)", "relative_intensity": 21, "raman_active": true, "kinetic_energy": "Zn 70%, Te 29%"}, {"frequency_cm-1": 190, "symmetry": "A″ (∥ b)", "relative_intensity": 12, "raman_active": true, "kinetic_energy": "Zn 72%, Te 27%"}, {"frequency_cm-1": 191, "symmetry": "A′ (⊥ b)", "relative_intensity": 11, "raman_active": true, "kinetic_energy": "Zn 67%, Te 33%"}, {"frequency_cm-1": 198, "symmetry": "A″ (∥ b)", "relative_intensity": 0, "raman_active": true, "kinetic_energy": "Zn 71%, Te 28%"}, {"frequency_cm-1": 258, "symmetry": "A′ (⊥ b)", "relative_intensity": 100, "raman_active": true, "kinetic_energy": "S 76%, Zn 23%", "motion": "stretches Zn–S"}, {"frequency_cm-1": 268, "symmetry": "A″ (∥ b)", "relative_intensity": 61, "raman_active": true, "kinetic_energy": "S 85%", "motion": "stretches Zn–S"}, {"frequency_cm-1": 270, "symmetry": "A′ (⊥ b)", "relative_intensity": 69, "raman_active": true, "kinetic_energy": "S 78%, Zn 22%", "motion": "stretches Zn–S"}, {"frequency_cm-1": 278, "symmetry": "A″ (∥ b)", "relative_intensity": 39, "raman_active": true, "kinetic_energy": "S 85%", "motion": "stretches Zn–S"}, {"frequency_cm-1": 280, "symmetry": "A′ (⊥ b)", "relative_intensity": 0, "raman_active": true, "kinetic_energy": "S 87%", "motion": "stretches Zn–S"}, {"frequency_cm-1": 284, "symmetry": "A′ (⊥ b)", "relative_intensity": 38, "raman_active": true, "kinetic_energy": "S 86%", "motion": "stretches Zn–S"}, {"frequency_cm-1": 288, "symmetry": "A″ (∥ b)", "relative_intensity": 0, "raman_active": true, "kinetic_energy": "S 81%, Zn 19%", "motion": "stretches Zn–S"}, {"frequency_cm-1": 296, "symmetry": "A″ (∥ b)", "relative_intensity": 3, "raman_active": true, "kinetic_energy": "S 94%", "motion": "stretches Zn–S"}, {"frequency_cm-1": 303, "symmetry": "A′ (⊥ b)", "relative_intensity": 4, "raman_active": true, "kinetic_energy": "S 89%", "motion": "stretches Zn–S"}, {"frequency_cm-1": 304, "symmetry": "A″ (∥ b)", "relative_intensity": 4, "raman_active": true, "kinetic_energy": "S 92%", "motion": "stretches Zn–S"}, {"frequency_cm-1": 311, "symmetry": "A′ (⊥ b)", "relative_intensity": 15, "raman_active": true, "kinetic_energy": "S 84%, Zn 15%", "motion": "stretches Zn–S"}, {"frequency_cm-1": 314, "symmetry": "A″ (∥ b)", "relative_intensity": 7, "raman_active": true, "kinetic_energy": "S 87%", "motion": "stretches Zn–S"}]}, "structure": {"cell": {"a": 6.892, "b": 11.947, "c": 6.883, "beta": 109.35}, "sites": [["Zn", "4a", 0, 0.0813, 0], ["Zn", "4a", 0.0364, 0.2355, 0.5024], ["Zn", "4a", 0.0448, 0.3992, 0.0326], ["Te", "4a", 0.4021, 0.0859, 0.1348], ["S", "4a", 0.4005, 0.2568, 0.6369], ["S", "4a", 0.4021, 0.4171, 0.1359]], "relaxed_in": "r²SCAN", "starting_structure": "a calculated one from the Alexandria database"}, "ground_state": {"method": "r²SCAN", "program": "our DFT code", "energy_above_hull_meV_per_atom": 42, "magnetic_order": "none"}, "repeats": [{"of": "the infrared spectrum", "report": ["The force constants were calculated again, by displacements in VASP with r²SCAN, on the first calculation's structure, with no atom relaxed again. The highest mode lies at 315 cm⁻¹. The line at 258 cm⁻¹ moves to 259. The strengths rest on Born charges from finite fields in VASP with r²SCAN. The strongest line, at 259 cm⁻¹ and of symmetry A′, has 371 km/mol for each formula unit. All the infrared modes together have 1563, or 11.69 km/mol for each Å³. The strongest has 24% of the whole spectrum's strength."]}], "notes_on_the_results": {"notes": ["The Born charges, as means over directions and each element's atoms, are 2.04 for Zn, −1.58 for Te and −2.27 for S."]}, "run_times": {"this_property": ["Our DFT code, r²SCAN DFPT Γ-point phonons, permittivity and Born charges with their ground state (12 atoms, 4×4×4 k-mesh, further k-points of its own for the field's response): 1.8 min on 16 vCPUs (AMD EPYC)."]}}